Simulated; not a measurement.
{"material": "amorphous SiO₂ on InGaP₂", "family": "amorphous insulators on silicon, germanium and other cubic channels", "design": {"channel": "InGaP2", "host": "Si", "guest": null, "share": 0.4, "nitrogen": 0}, "what": "one periodic stack of amorphous SiO₂ and InGaP₂(001), with two interfaces", "formula": "Ga24In24O110P40Si49", "method": "A stack is periodic, with two abrupt interfaces on InGaP₂(001), and has no native oxide, interlayer, hydrogen or fixed charge. Both of the channel's faces end in Ga and In. The insulator has just enough extra anions to take the electrons of the faces' cut bonds. The channel is an unstrained, ordered cell of eight atoms, and not a random alloy. The insulator was melted and quenched between the faces by the learned potential PET-MAD, with every mass set to 25 u, under restraints that keep the channel whole, its back bonds free of anions, the anions apart and the film unpolarised. Then r²SCAN relaxed it for up to about eight steps at one k-point, with the channel's inner planes held, and lined up the two sides by the potentials at their atoms. The insulator's edges are medians over 6 cells of the glass alone, which PET-MAD quenched and r²SCAN relaxed. They are from PBE0 with 1/ε∞ of exact exchange, in one snapshot of PET-MAD's zero-point and 300 K vibrations. The channel's edges are HSE06's at r²SCAN's lattice, with the valence edge raised as spin–orbit coupling raises r²SCAN's. The code is our DFT code, but for the channel's lattice and spin–orbit shift and the glass's ε∞, which are VASP's.", "check_against_measurements": {"summary": "This method failed its check, against internal photoemission from one group on 12 channels and photoemission from seven groups on silicon. Between channels, a change in the insulator's conduction edge over the channel's valence edge was 0.68 eV off (root mean square), where 0.5 was allowed and predicting no change gives 0.70. A change of insulator was 0.69 eV off for electrons, against 0.64, and 0.87 for holes, against 0.92. Without silica, both were about twice as far off as predicting no change. Against internal photoemission, the conduction edges of insulators other than silica lay 0.5 eV too low on silicon, on average, and 0.5 eV too high on germanium. Barriers for holes were 0.7 eV too high on average, and Al₂O₃'s and HfO₂'s on silicon 0.9 to 2.3 eV too high. Nine of the alloy channels weren't compared, SiGe among them. The channel's gap, which the barrier for electrons subtracts, is unchecked, as are the density, the permittivity and the bonds.", "properties": {}}, "caveats": ["The potential feels no long-range field, and it sets where the ions near the interface end up, and so the interface's dipole. Melting eight pairs again in r²SCAN moved their mean barriers by up to 0.7 eV, and the standard errors leave that out.", "A stack has a gap if r²SCAN gives it over 0.3 eV at its one k-point. The others are averaged in, and the mean is unsound if they are the majority.", "By our own rule, a cell is partly crystallised if its cations' strongest Bragg peak is over half a perfect crystal's. Glassy ones have 0.15 to 0.4 of it, and some lie between.", "The hybrid's gaps of these glasses can miss those of real films by about 2 eV either way. Silica's is 9.9 eV against a measured 8.9 (Afanas'ev and Stesmans, 2000)."], "this_stack": {"electron_barrier_ev": 5.102, "hole_barrier_ev": 2.987, "r2scan_gap_at_one_k_point_ev": 0.642}, "mean_of_all_stacks": {"electron_barrier_ev": 3.939, "hole_barrier_ev": 4.15, "percent_with_a_gap": 90.0}, "partly_crystallised": false, "strongest_bragg_peak_of_the_cations": 0.228, "mean_atom_of_the_channel_faces": {"bonds_to_insulator_anions": 2.125, "bonds_to_insulator_cations": 0.188, "bonds_along_the_face": 0.0, "share_with_under_four_bonds": 0.0}, "largest_force_left_ev_angstrom": 0.039, "quench_ps": 13.8, "structure_from_learned_potential": {"lattice_angstrom": [[11.355, 0.0, 0.0], [0.0, 11.355, 0.0], [0.0, 0.0, 34.656]], "sites_fractional": [["Ga", 0.9794, 0.9903, 0.4056], ["In", 0.2988, 0.265, 0.4154], ["Ga", 0.0023, 0.4987, 0.4083], ["In", 0.2475, 0.7619, 0.4136], ["Ga", 0.4848, 0.9499, 0.4104], ["In", 0.7789, 0.2682, 0.4157], ["Ga", 0.499, 0.5293, 0.4104], ["In", 0.7481, 0.7411, 0.4021], ["P", 0.1255, 0.3642, 0.3751], ["P", 0.4147, 0.134, 0.3717], ["P", 0.1043, 0.8695, 0.3696], ["P", 0.376, 0.6316, 0.3685], ["P", 0.6215, 0.3833, 0.3766], ["P", 0.8822, 0.134, 0.3676], ["P", 0.615, 0.8684, 0.3643], ["P", 0.8895, 0.616, 0.3663], ["Ga", 0.0054, 0.2491, 0.3274], ["In", 0.2656, 0.9966, 0.3381], ["Ga", 0.9992, 0.7505, 0.3269], ["In", 0.247, 0.4962, 0.3291], ["Ga", 0.5082, 0.2578, 0.3289], ["In", 0.7506, 0.004, 0.327], ["Ga", 0.4949, 0.7468, 0.3259], ["In", 0.7458, 0.4945, 0.3275], ["P", 0.1144, 0.125, 0.2867], ["P", 0.3856, 0.375, 0.2867], ["P", 0.1144, 0.625, 0.2867], ["P", 0.3856, 0.875, 0.2867], ["P", 0.6144, 0.125, 0.2867], ["P", 0.8856, 0.375, 0.2867], ["P", 0.6144, 0.625, 0.2867], ["P", 0.8856, 0.875, 0.2867], ["Ga", 0.0, 0.0, 0.2457], ["In", 0.25, 0.25, 0.2457], ["Ga", 0.0, 0.5, 0.2457], ["In", 0.25, 0.75, 0.2457], ["Ga", 0.5, 0.0, 0.2457], ["In", 0.75, 0.25, 0.2457], ["Ga", 0.5, 0.5, 0.2457], ["In", 0.75, 0.75, 0.2457], ["P", 0.1144, 0.375, 0.2048], ["P", 0.3856, 0.125, 0.2048], ["P", 0.1144, 0.875, 0.2048], ["P", 0.3856, 0.625, 0.2048], ["P", 0.6144, 0.375, 0.2048], ["P", 0.8856, 0.125, 0.2048], ["P", 0.6144, 0.875, 0.2048], ["P", 0.8856, 0.625, 0.2048], ["Ga", 0.0, 0.25, 0.1638], ["In", 0.25, 0.0, 0.1638], ["Ga", 0.0, 0.75, 0.1638], ["In", 0.25, 0.5, 0.1638], ["Ga", 0.5, 0.25, 0.1638], ["In", 0.75, 0.0, 0.1638], ["Ga", 0.5, 0.75, 0.1638], ["In", 0.75, 0.5, 0.1638], ["P", 0.1144, 0.125, 0.1229], ["P", 0.3856, 0.375, 0.1229], ["P", 0.1144, 0.625, 0.1229], ["P", 0.3856, 0.875, 0.1229], ["P", 0.6144, 0.125, 0.1229], ["P", 0.8856, 0.375, 0.1229], ["P", 0.6144, 0.625, 0.1229], ["P", 0.8856, 0.875, 0.1229], ["Ga", 0.0064, 0.9955, 0.0823], ["In", 0.2664, 0.2353, 0.0826], ["Ga", 0.0057, 0.4942, 0.0838], ["In", 0.2571, 0.7484, 0.0841], ["Ga", 0.5022, 0.9988, 0.08], ["In", 0.7613, 0.2366, 0.0828], ["Ga", 0.501, 0.5011, 0.085], ["In", 0.7592, 0.7411, 0.0844], ["P", 0.1321, 0.3734, 0.0457], ["P", 0.3903, 0.1202, 0.0354], ["P", 0.1431, 0.8889, 0.0442], ["P", 0.3931, 0.6261, 0.0434], ["P", 0.6238, 0.3775, 0.0498], ["P", 0.8908, 0.1109, 0.0383], ["P", 0.6268, 0.8621, 0.0436], ["P", 0.8953, 0.6184, 0.0427], ["Ga", 0.0212, 0.2446, 0.0089], ["In", 0.2404, 0.0049, 0.9867], ["Ga", 0.0336, 0.7465, 0.0138], ["In", 0.2577, 0.5039, 0.004], ["Ga", 0.506, 0.2722, 0.0069], ["In", 0.774, 0.9528, 0.9998], ["Ga", 0.5303, 0.7211, 0.0028], ["In", 0.761, 0.4811, 0.0052], ["Si", 0.304, 0.3196, 0.8706], ["O", 0.5651, 0.0956, 0.8514], ["O", 0.2033, 0.3722, 0.843], ["O", 0.7417, 0.7462, 0.8496], ["Si", 0.1935, 0.3656, 0.7957], ["O", 0.4058, 0.422, 0.4409], ["O", 0.8029, 0.1733, 0.4645], ["O", 0.8416, 0.9608, 0.4957], ["Si", 0.116, 0.3389, 0.6019], ["O", 0.5856, 0.0571, 0.5861], ["O", 0.9409, 0.8541, 0.9881], ["O", 0.16, 0.8932, 0.9464], ["O", 0.7399, 0.7606, 0.4686], ["O", 0.2299, 0.0805, 0.6724], ["O", 0.5738, 0.3988, 0.927], ["Si", 0.986, 0.9794, 0.7189], ["Si", 0.043, 0.538, 0.7506], ["Si", 0.9318, 0.3769, 0.9387], ["Si", 0.3725, 0.3448, 0.6144], ["Si", 0.996, 0.384, 0.6801], ["O", 0.8727, 0.8727, 0.4248], ["Si", 0.3576, 0.0212, 0.6751], ["Si", 0.4584, 0.3805, 0.7819], ["O", 0.0212, 0.3298, 0.4897], ["O", 0.1401, 0.0861, 0.9032], ["O", 0.371, 0.024, 0.9471], ["Si", 0.0375, 0.6389, 0.485], ["O", 0.1903, 0.6437, 0.9131], ["Si", 0.2912, 0.6676, 0.5059], ["O", 0.906, 0.2862, 0.7027], ["O", 0.0376, 0.0874, 0.7439], ["Si", 0.9056, 0.4137, 0.4865], ["O", 0.6429, 0.4348, 0.5669], ["O", 0.0965, 0.8868, 0.714], ["O", 0.3435, 0.7329, 0.5439], ["Si", 0.0672, 0.9059, 0.8248], ["Si", 0.3209, 0.1884, 0.5064], ["O", 0.3345, 0.9176, 0.4002], ["O", 0.1885, 0.1859, 0.5242], ["Si", 0.1336, 0.2068, 0.9261], ["O", 0.5589, 0.7432, 0.5155], ["O", 0.7656, 0.8665, 0.9473], ["O", 0.5813, 0.5808, 0.8592], ["Si", 0.6361, 0.8021, 0.6876], ["O", 0.2774, 0.7415, 0.7378], ["Si", 0.4449, 0.9097, 0.9345], ["O", 0.7914, 0.3697, 0.9296], ["O", 0.5273, 0.3061, 0.816], ["O", 0.9153, 0.5248, 0.7706], ["O", 0.7504, 0.9713, 0.8691], ["O", 0.8995, 0.0558, 0.6892], ["O", 0.4342, 0.0232, 0.6365], ["O", 0.5691, 0.421, 0.4949], ["O", 0.4476, 0.511, 0.8019], ["O", 0.3709, 0.5483, 0.5042], ["Si", 0.7883, 0.4977, 0.7868], ["Si", 0.5164, 0.1592, 0.5614], ["Si", 0.7493, 0.5513, 0.6713], ["O", 0.962, 0.9441, 0.9152], ["O", 0.1514, 0.6409, 0.513], ["O", 0.9602, 0.1374, 0.5223], ["O", 0.1381, 0.4879, 0.7822], ["O", 0.0434, 0.3257, 0.5622], ["Si", 0.7884, 0.8767, 0.8355], ["O", 0.7274, 0.9152, 0.7954], ["Si", 0.6689, 0.2898, 0.9332], ["O", 0.0052, 0.4963, 0.9296], ["O", 0.6124, 0.8799, 0.6476], ["O", 0.545, 0.8862, 0.4549], ["Si", 0.4502, 0.5339, 0.8477], ["O", 0.4028, 0.5856, 0.936], ["O", 0.9233, 0.3625, 0.9862], ["O", 0.1318, 0.8814, 0.8669], ["O", 0.1137, 0.2525, 0.787], ["O", 0.7903, 0.3754, 0.5107], ["Si", 0.4788, 0.1766, 0.8271], ["O", 0.4218, 0.0846, 0.7122], ["O", 0.466, 0.1096, 0.7872], ["Si", 0.0688, 0.6238, 0.9363], ["O", 0.2492, 0.3968, 0.5957], ["Si", 0.6413, 0.0462, 0.8861], ["O", 0.1343, 0.1766, 0.9737], ["O", 0.6924, 0.6098, 0.7872], ["O", 0.3232, 0.3372, 0.7783], ["O", 0.6949, 0.2385, 0.7053], ["O", 0.4151, 0.1102, 0.5314], ["O", 0.8984, 0.8983, 0.7452], ["O", 0.3589, 0.6359, 0.8613], ["Si", 0.9021, 0.0875, 0.4824], ["O", 0.3724, 0.8082, 0.9099], ["O", 0.3616, 0.1988, 0.8542], ["O", 0.4941, 0.8534, 0.5831], ["O", 0.034, 0.4032, 0.6337], ["O", 0.9701, 0.766, 0.4862], ["O", 0.6182, 0.2289, 0.537], ["O", 0.7365, 0.3805, 0.767], ["Si", 0.8602, 0.8433, 0.4711], ["Si", 0.59, 0.761, 0.4706], ["Si", 0.1252, 0.1142, 0.7784], ["O", 0.9616, 0.7153, 0.9294], ["Si", 0.5364, 0.9502, 0.614], ["O", 0.1455, 0.2061, 0.6167], ["O", 0.6823, 0.5429, 0.63], ["O", 0.4058, 0.4206, 0.874], ["Si", 0.4992, 0.4918, 0.9528], ["O", 0.3645, 0.3248, 0.511], ["O", 0.523, 0.361, 0.7419], ["O", 0.1131, 0.63, 0.9824], ["O", 0.7927, 0.5051, 0.8356], ["O", 0.3091, 0.7427, 0.4676], ["Si", 0.6593, 0.3611, 0.7266], ["O", 0.2413, 0.2929, 0.913], ["O", 0.9301, 0.8703, 0.832], ["O", 0.6375, 0.2431, 0.9764], ["O", 0.5119, 0.7502, 0.7066], ["O", 0.7845, 0.0959, 0.7496], ["Si", 0.0577, 0.241, 0.5251], ["O", 0.6809, 0.8975, 0.7198], ["O", 0.2551, 0.068, 0.7678], ["O", 0.8818, 0.4195, 0.439], ["O", 0.4447, 0.2475, 0.5895], ["O", 0.1139, 0.2806, 0.6876], ["O", 0.7292, 0.694, 0.6827], ["Si", 0.58, 0.5134, 0.5999], ["O", 0.574, 0.6483, 0.4406], ["Si", 0.699, 0.6176, 0.8346], ["O", 0.5615, 0.9607, 0.9129], ["O", 0.6666, 0.4797, 0.702], ["O", 0.3175, 0.1574, 0.4615], ["O", 0.3311, 0.2833, 0.6548], ["O", 0.4765, 0.8379, 0.9737], ["Si", 0.1051, 0.9474, 0.9074], ["O", 0.3396, 0.8844, 0.6856], ["Si", 0.7675, 0.9526, 0.7519], ["O", 0.9414, 0.5446, 0.5007], ["Si", 0.3901, 0.0422, 0.7555], ["Si", 0.4816, 0.7405, 0.5555], ["O", 0.4199, 0.4055, 0.9825], ["O", 0.0602, 0.4704, 0.7116], ["O", 0.5278, 0.6311, 0.5805], ["Si", 0.8262, 0.1713, 0.7101], ["O", 0.4691, 0.4484, 0.6209], ["O", 0.0783, 0.6023, 0.4414], ["Si", 0.4275, 0.4294, 0.4881], ["Si", 0.6568, 0.3632, 0.5273], ["Si", 0.2024, 0.2149, 0.6598], ["O", 0.594, 0.5763, 0.9782], ["O", 0.0054, 0.2696, 0.9207], ["O", 0.4219, 0.903, 0.7576], ["Si", 0.9045, 0.8429, 0.9415], ["O", 0.1323, 0.8375, 0.7902], ["O", 0.0796, 0.0461, 0.8171], ["O", 0.0594, 0.6761, 0.7445], ["O", 0.0082, 0.0575, 0.4522], ["Si", 0.3921, 0.813, 0.7219], ["Si", 0.3296, 0.6744, 0.9046], ["O", 0.6817, 0.1707, 0.9081], ["O", 0.8766, 0.4925, 0.6736], ["Si", 0.1429, 0.7881, 0.7455]]}, "structure_after_r2scan": {"lattice_angstrom": [[11.355, 0.0, 0.0], [0.0, 11.355, 0.0], [0.0, 0.0, 34.656]], "sites_fractional": [["Ga", 0.9637, 0.9902, 0.4063], ["In", 0.2833, 0.266, 0.4132], ["Ga", 0.9859, 0.4948, 0.4069], ["In", 0.2373, 0.7607, 0.4103], ["Ga", 0.4794, 0.9528, 0.4053], ["In", 0.7645, 0.264, 0.4137], ["Ga", 0.4902, 0.5252, 0.4077], ["In", 0.7348, 0.7355, 0.4021], ["P", 0.1145, 0.3637, 0.3736], ["P", 0.4067, 0.1365, 0.3711], ["P", 0.0914, 0.8726, 0.3697], ["P", 0.3691, 0.6305, 0.3666], ["P", 0.6136, 0.3816, 0.3745], ["P", 0.8769, 0.1355, 0.3665], ["P", 0.6135, 0.8664, 0.362], ["P", 0.8806, 0.6179, 0.3653], ["Ga", 0.0026, 0.2476, 0.3269], ["In", 0.2611, 0.9921, 0.3382], ["Ga", 0.9948, 0.7487, 0.3268], ["In", 0.2423, 0.4921, 0.3288], ["Ga", 0.5057, 0.2565, 0.3286], ["In", 0.7499, 0.0019, 0.3266], ["Ga", 0.4915, 0.7447, 0.3254], ["In", 0.7428, 0.492, 0.3271], ["P", 0.1144, 0.125, 0.2867], ["P", 0.3856, 0.375, 0.2867], ["P", 0.1144, 0.625, 0.2867], ["P", 0.3856, 0.875, 0.2867], ["P", 0.6144, 0.125, 0.2867], ["P", 0.8856, 0.375, 0.2867], ["P", 0.6144, 0.625, 0.2867], ["P", 0.8856, 0.875, 0.2867], ["Ga", 0.0, 0.0, 0.2457], ["In", 0.25, 0.25, 0.2457], ["Ga", 0.0, 0.5, 0.2457], ["In", 0.25, 0.75, 0.2457], ["Ga", 0.5, 0.0, 0.2457], ["In", 0.75, 0.25, 0.2457], ["Ga", 0.5, 0.5, 0.2457], ["In", 0.75, 0.75, 0.2457], ["P", 0.1144, 0.375, 0.2048], ["P", 0.3856, 0.125, 0.2048], ["P", 0.1144, 0.875, 0.2048], ["P", 0.3856, 0.625, 0.2048], ["P", 0.6144, 0.375, 0.2048], ["P", 0.8856, 0.125, 0.2048], ["P", 0.6144, 0.875, 0.2048], ["P", 0.8856, 0.625, 0.2048], ["Ga", 0.0, 0.25, 0.1638], ["In", 0.25, 0.0, 0.1638], ["Ga", 0.0, 0.75, 0.1638], ["In", 0.25, 0.5, 0.1638], ["Ga", 0.5, 0.25, 0.1638], ["In", 0.75, 0.0, 0.1638], ["Ga", 0.5, 0.75, 0.1638], ["In", 0.75, 0.5, 0.1638], ["P", 0.1144, 0.125, 0.1229], ["P", 0.3856, 0.375, 0.1229], ["P", 0.1144, 0.625, 0.1229], ["P", 0.3856, 0.875, 0.1229], ["P", 0.6144, 0.125, 0.1229], ["P", 0.8856, 0.375, 0.1229], ["P", 0.6144, 0.625, 0.1229], ["P", 0.8856, 0.875, 0.1229], ["Ga", 0.003, 0.9979, 0.0813], ["In", 0.2615, 0.2399, 0.0812], ["Ga", 0.0015, 0.4972, 0.0828], ["In", 0.253, 0.7528, 0.0831], ["Ga", 0.497, 0.0021, 0.0794], ["In", 0.7574, 0.2406, 0.0819], ["Ga", 0.4976, 0.5039, 0.0842], ["In", 0.7539, 0.7463, 0.0833], ["P", 0.1243, 0.3757, 0.043], ["P", 0.3826, 0.1212, 0.0333], ["P", 0.1363, 0.8898, 0.0414], ["P", 0.3869, 0.628, 0.0413], ["P", 0.6171, 0.3792, 0.0478], ["P", 0.8846, 0.1131, 0.0366], ["P", 0.6175, 0.8636, 0.0416], ["P", 0.8871, 0.6195, 0.041], ["Ga", 0.0109, 0.2488, 0.0053], ["In", 0.2271, 0.0077, 0.9826], ["Ga", 0.0221, 0.7495, 0.0108], ["In", 0.2498, 0.5073, 0.0012], ["Ga", 0.4975, 0.275, 0.0045], ["In", 0.7622, 0.9579, 0.9975], ["Ga", 0.5233, 0.7219, 0.9994], ["In", 0.7507, 0.4838, 0.0023], ["Si", 0.283, 0.325, 0.8648], ["O", 0.5458, 0.1092, 0.845], ["O", 0.1811, 0.3803, 0.838], ["O", 0.7185, 0.7545, 0.8422], ["Si", 0.1613, 0.3766, 0.7911], ["O", 0.3889, 0.4202, 0.4356], ["O", 0.7768, 0.1649, 0.4617], ["O", 0.8221, 0.9599, 0.4954], ["Si", 0.0846, 0.3538, 0.5992], ["O", 0.5512, 0.0681, 0.5842], ["O", 0.9295, 0.8588, 0.9855], ["O", 0.1454, 0.8994, 0.9416], ["O", 0.7221, 0.7608, 0.4678], ["O", 0.191, 0.0901, 0.6682], ["O", 0.5572, 0.4013, 0.9219], ["Si", 0.9481, 0.9921, 0.7143], ["Si", 0.0102, 0.5481, 0.7465], ["Si", 0.9164, 0.3798, 0.9348], ["Si", 0.3407, 0.3548, 0.6115], ["Si", 0.9641, 0.401, 0.6769], ["O", 0.8529, 0.8749, 0.4238], ["Si", 0.3161, 0.0249, 0.6697], ["Si", 0.4231, 0.3868, 0.7745], ["O", 0.9923, 0.3305, 0.4862], ["O", 0.1262, 0.092, 0.8987], ["O", 0.3631, 0.0183, 0.9453], ["Si", 0.015, 0.6372, 0.4829], ["O", 0.1724, 0.6444, 0.9093], ["Si", 0.2633, 0.6725, 0.5028], ["O", 0.8733, 0.3032, 0.6993], ["O", 0.9962, 0.0946, 0.7422], ["Si", 0.8777, 0.4158, 0.4835], ["O", 0.614, 0.4424, 0.5631], ["O", 0.0566, 0.8969, 0.7093], ["O", 0.3175, 0.7329, 0.5409], ["Si", 0.0421, 0.9179, 0.8206], ["Si", 0.2892, 0.192, 0.5031], ["O", 0.3368, 0.9022, 0.3909], ["O", 0.1581, 0.1903, 0.5214], ["Si", 0.1192, 0.2124, 0.9219], ["O", 0.5307, 0.7437, 0.5114], ["O", 0.7525, 0.8738, 0.9445], ["O", 0.5565, 0.5898, 0.8518], ["Si", 0.5927, 0.8115, 0.6843], ["O", 0.2298, 0.741, 0.7295], ["Si", 0.4351, 0.9062, 0.9298], ["O", 0.7767, 0.3708, 0.9249], ["O", 0.4943, 0.3068, 0.8061], ["O", 0.8824, 0.5139, 0.7628], ["O", 0.73, 0.9817, 0.8631], ["O", 0.869, 0.0745, 0.6837], ["O", 0.386, 0.0256, 0.6293], ["O", 0.5402, 0.4248, 0.4914], ["O", 0.4191, 0.516, 0.7957], ["O", 0.3448, 0.5569, 0.4948], ["Si", 0.7557, 0.4997, 0.7807], ["Si", 0.4836, 0.1681, 0.5587], ["Si", 0.7164, 0.5649, 0.6681], ["O", 0.9456, 0.9518, 0.9122], ["O", 0.1271, 0.6355, 0.5111], ["O", 0.9303, 0.1449, 0.5218], ["O", 0.1061, 0.4999, 0.778], ["O", 0.0162, 0.3402, 0.5583], ["Si", 0.7633, 0.8865, 0.8295], ["O", 0.6969, 0.9274, 0.7905], ["Si", 0.6529, 0.2934, 0.929], ["O", 0.9849, 0.502, 0.9259], ["O", 0.57, 0.8887, 0.644], ["O", 0.5294, 0.884, 0.45], ["Si", 0.4268, 0.5382, 0.8417], ["O", 0.3858, 0.583, 0.9322], ["O", 0.9104, 0.3638, 0.9822], ["O", 0.1075, 0.8891, 0.862], ["O", 0.0772, 0.2663, 0.7824], ["O", 0.759, 0.3768, 0.5055], ["Si", 0.4511, 0.1789, 0.8203], ["O", 0.3869, 0.0833, 0.7063], ["O", 0.4334, 0.1017, 0.7823], ["Si", 0.052, 0.6274, 0.9333], ["O", 0.2186, 0.4097, 0.5927], ["Si", 0.6193, 0.0547, 0.8797], ["O", 0.1227, 0.1828, 0.9693], ["O", 0.667, 0.6173, 0.7802], ["O", 0.287, 0.3476, 0.7709], ["O", 0.6626, 0.252, 0.6969], ["O", 0.3859, 0.1173, 0.5276], ["O", 0.854, 0.9081, 0.7363], ["O", 0.3355, 0.6373, 0.8572], ["Si", 0.8786, 0.0878, 0.4823], ["O", 0.3549, 0.8065, 0.9071], ["O", 0.3345, 0.2026, 0.8473], ["O", 0.4679, 0.8639, 0.5766], ["O", 0.9992, 0.4179, 0.6298], ["O", 0.9531, 0.7664, 0.4829], ["O", 0.5866, 0.2347, 0.5336], ["O", 0.6954, 0.3855, 0.7613], ["Si", 0.8415, 0.8443, 0.4703], ["Si", 0.5726, 0.7613, 0.4679], ["Si", 0.0902, 0.1274, 0.7746], ["O", 0.9473, 0.722, 0.9261], ["Si", 0.4977, 0.9585, 0.6101], ["O", 0.1118, 0.2201, 0.6132], ["O", 0.6569, 0.5513, 0.6255], ["O", 0.3884, 0.4219, 0.8673], ["Si", 0.4861, 0.4926, 0.9494], ["O", 0.3283, 0.3311, 0.5041], ["O", 0.4838, 0.3683, 0.7335], ["O", 0.099, 0.6326, 0.9789], ["O", 0.7639, 0.5106, 0.829], ["O", 0.2723, 0.758, 0.4664], ["Si", 0.6221, 0.3701, 0.7204], ["O", 0.2249, 0.2991, 0.9078], ["O", 0.9047, 0.8812, 0.825], ["O", 0.6262, 0.249, 0.9727], ["O", 0.4677, 0.7561, 0.7011], ["O", 0.7446, 0.1081, 0.7429], ["Si", 0.0289, 0.2479, 0.5235], ["O", 0.6331, 0.9092, 0.7163], ["O", 0.2187, 0.0876, 0.7602], ["O", 0.8595, 0.4195, 0.4355], ["O", 0.4083, 0.2601, 0.5841], ["O", 0.0808, 0.2953, 0.6837], ["O", 0.6887, 0.7067, 0.6783], ["Si", 0.5523, 0.5201, 0.5969], ["O", 0.5635, 0.6493, 0.4363], ["Si", 0.6744, 0.6263, 0.8277], ["O", 0.539, 0.9625, 0.9036], ["O", 0.6314, 0.4909, 0.697], ["O", 0.2852, 0.1547, 0.4583], ["O", 0.299, 0.29, 0.651], ["O", 0.4877, 0.8322, 0.9657], ["Si", 0.0878, 0.9542, 0.9032], ["O", 0.2957, 0.8878, 0.6789], ["Si", 0.7268, 0.9651, 0.7463], ["O", 0.9127, 0.5472, 0.4968], ["Si", 0.3507, 0.046, 0.75], ["Si", 0.4552, 0.7457, 0.5521], ["O", 0.4096, 0.4067, 0.9797], ["O", 0.035, 0.4915, 0.7057], ["O", 0.5013, 0.6376, 0.577], ["Si", 0.7931, 0.1867, 0.705], ["O", 0.4407, 0.4558, 0.6173], ["O", 0.0589, 0.5989, 0.4396], ["Si", 0.4, 0.4332, 0.4834], ["Si", 0.6271, 0.368, 0.5244], ["Si", 0.1682, 0.226, 0.6567], ["O", 0.5834, 0.5755, 0.974], ["O", 0.9912, 0.2746, 0.9161], ["O", 0.3679, 0.9045, 0.7518], ["Si", 0.8914, 0.8494, 0.939], ["O", 0.1047, 0.8537, 0.7846], ["O", 0.0554, 0.0587, 0.8142], ["O", 0.0118, 0.6892, 0.744], ["O", 0.9875, 0.0597, 0.4527], ["Si", 0.3447, 0.8154, 0.7156], ["Si", 0.3119, 0.6732, 0.9013], ["O", 0.6599, 0.175, 0.9035], ["O", 0.8452, 0.5103, 0.6705], ["Si", 0.1011, 0.7973, 0.7409]]}, "definitions": "The barrier for holes is the channel's valence edge less the insulator's, and that for electrons is the insulator's conduction edge less the channel's. By our own rule, the glass's valence edge passes over one filled level for every 20 anions, which in oxides usually puts it 0.2 to 0.7 eV under the highest, and with nitrogen can put it further. Its conduction edge passes over up to as many empty levels that are spread over fewer than ten atoms.", "run_times": ["r²SCAN and HSE06 on the channel's crystal in our DFT code (8 atoms): 85 s on 16 vCPUs (Intel Xeon).", "melt, quench and vibrations of the glass with PET-MAD, 6 runs (117 atoms): 2,438 to 2,602 s each on 4 vCPUs (AMD EPYC).", "r²SCAN relaxation of the glass in our DFT code, 6 runs (117 atoms): 114 to 294 s each on 16 vCPUs (AMD EPYC, Intel Xeon).", "levels of the glass in our DFT code, once with HSE06 and twice with dielectric-dependent PBE0, 6 runs (117 atoms): 205 to 374 s each on 16 vCPUs (AMD EPYC, Intel Xeon).", "melt and quench of the insulator on the channel with PET-MAD, 10 runs (247 atoms): 461 to 1,534 s each on 16 vCPUs (AMD EPYC, Intel Xeon).", "r²SCAN relaxation of the stack in our DFT code, 10 runs (247 atoms): 119 to 558 s each on 16 vCPUs (AMD EPYC, Intel Xeon)."]}